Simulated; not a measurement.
{"formula": "Ni6GaAs", "space_group": "P4/mmm", "property": "magnetic ground state among collinear orders", "method": {"name": "r²SCAN", "program": "dft", "known_error": "On metals of V to Ni other than oxides and halides in our tests, it told rightly whether a magnet has a net moment or is an antiferromagnet in 82 of 96, made strong magnets' net moments 14% too large on average, and gave moments to 13 of 22 that have no magnetic order. Its competing phases and elements may have used any of our builds. Put on one zero, their energies agreed within 0.13 meV per atom in nine of ten, but about one magnetic run in fifty ended in another state."}, "notes": ["The moments are spins alone, and a site's is that within a sphere whose radius is about 0.4 of its atom's shortest bond.", "A label such as Ni1 counts that element's sites, in the structure's order."], "caution": "Some of these results are doubtful; see the notes after them.", "values": {"magnetic_order": "ferromagnetic", "kind_of_order_is_decided_in_this_method": false, "net_moment_μB_per_formula_unit": 0.39, "magnetisation_T": 0.052, "site_moments_μB": {"Ni1": 0.08, "Ni2": 0.08}, "spin_polarisation_at_fermi_level_percent": -45, "list_of_orders": [{"order": "parallel spins", "energy_meV_per_magnetic_atom": 0}, {"order": "no moments", "energy_meV_per_magnetic_atom": 0.4}]}, "structure": {"cell": {"a": 5.009, "c": 3.531}, "sites": [["Ni", "2e", 0, 0.5, 0.5], ["Ni", "4j", 0.2499, 0.2499, 0], ["Ga", "1b", 0, 0, 0.5], ["As", "1d", 0.5, 0.5, 0.5]], "relaxed_in": "r²SCAN", "starting_structure": "a calculated one from the Alexandria database"}, "ground_state": {"method": "r²SCAN", "program": "dft", "energy_above_hull_meV_per_atom": 27}, "notes_on_the_results": {"notes": ["By their coarse meshes of k-points, the list's energies can be several meV off.", "The polarisation is averaged over about 0.1 eV, and is negative since it favours the minority spin.", "The magnetic order is undecided, since the lowest states are too close to rank with confidence. One of them has no moments, and the values are for another. DFT often gives a metal weak moments that the real one lacks, so this one's may not be real.", "This is the lowest state found from seven collinear starts. The list's distances and energies, per Ni, are from rougher runs with fewer k-points, on the structure relaxed from parallel spins. With the full k-points, and relaxed only where that promised a gain, the best other state lies 0.4 meV per Ni higher."]}}